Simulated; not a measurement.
{"formula": "MnFe(PO4)2", "space_group": "Pmn2_1", "property": "magnetic ground state among collinear orders", "method": {"name": "r²SCAN+U (U = 1.7 eV on Mn and 2.5 eV on Fe)", "program": "dft", "known_error": "On oxides and halides with a U in our tests, it told rightly whether a magnet has a net moment or is an antiferromagnet in 158 of 184, missed measured ordered moments by 0.3 μB on average, and gave an order to 10 of 11 that really have none. Its competing phases and elements may have used one too. Put on one zero, their energies agreed within 0.13 meV per atom in nine of ten, but about one magnetic run in fifty ended in another state."}, "notes": ["The moments are spins alone, and a site's is that within a sphere whose radius is about 0.4 of its atom's shortest bond.", "A label such as O2 counts that element's sites, in the structure's order.", "In our tests on oxides, the gap in r²SCAN with a U missed measured ones by 0.5 eV on average, and was about as often too wide as too narrow."], "caution": "Some of these results are doubtful; see the notes after them.", "values": {"magnetic_order": "antiferromagnetic", "kind_of_order_is_decided_in_this_method": true, "net_moment_μB_per_formula_unit": 0.0, "site_moments_μB": {"Mn": [3.3, -3.3], "Fe": [3.96, -3.96], "O2": [0.09, -0.09], "O3": [0.1, -0.1]}, "list_of_orders": [{"order": "the ground state's order (spins opposed in all of the Fe–Fe pairs at 3.84 Å, all of the Mn–Mn pairs at 3.87 Å and all of the Fe–Mn pairs at 5.12 Å)", "energy_meV_per_magnetic_atom": -28}, {"order": "spins opposed in all of the Fe–Fe pairs at 3.84 Å, all of the Mn–Mn pairs at 3.87 Å and none of the Fe–Mn pairs at 5.12 Å", "energy_meV_per_magnetic_atom": -26}, {"order": "spins opposed in all of the Fe–Fe pairs at 3.84 Å, none of the Mn–Mn pairs at 3.87 Å and all of the Fe–Mn pairs at 5.12 Å", "energy_meV_per_magnetic_atom": -24}, {"order": "Fe opposed to Mn (spins opposed in none of the Fe–Fe pairs at 3.84 Å, none of the Mn–Mn pairs at 3.87 Å and all of the Fe–Mn pairs at 5.12 Å)", "energy_meV_per_magnetic_atom": -0.5}, {"order": "parallel spins", "energy_meV_per_magnetic_atom": 0}]}, "structure": {"cell": {"a": 5.898, "b": 9.765, "c": 4.81}, "sites": [["Mn", "2a", 0, 0.0354, 0], ["Fe", "2a", 0, 0.5249, 0.377], ["P", "2a", 0, 0.3446, 0.8255], ["P", "2a", 0, 0.8487, 0.5205], ["O", "2a", 0, 0.1914, 0.7655], ["O", "2a", 0, 0.3688, 0.136], ["O", "2a", 0, 0.6951, 0.5708], ["O", "2a", 0, 0.8735, 0.2061], ["O", "4b", 0.2021, 0.4189, 0.6777], ["O", "4b", 0.2035, 0.9185, 0.6665]], "relaxed_in": "r²SCAN+U (U = 1.7 eV on Mn and 2.5 eV on Fe)", "starting_structure": "a calculated one from the Alexandria database"}, "ground_state": {"method": "r²SCAN+U", "program": "dft", "energy_above_hull_meV_per_atom": 11}, "notes_on_the_results": {"notes": ["By their coarse meshes of k-points, the list's energies can be several meV off.", "Spins are opposed in all of the Fe–Fe pairs at 3.84 Å and in all of the Mn–Mn pairs at 3.87 Å. The spins form alternating (110) layers, 2.6 Å apart.", "This is the lowest state found from 18 collinear starts. The list's distances and energies, per Mn or Fe atom, are from rougher runs with fewer k-points, on the structure relaxed from parallel spins. With the two compared states relaxed and with the full k-points, this state lies 29 meV per Mn or Fe atom below parallel spins. The list leaves out further states, from −22 up.", "The electrons with a U may settle in several states, and this is the lowest that a search found in this cell."]}}